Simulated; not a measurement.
{"formula": "InGa5Sn", "space_group": "P4/mmm", "property": "electric field gradients and quadrupole couplings", "method": {"name": "r²SCAN", "program": "dft", "known_error": "In our tests on 74 crystals, 83 quadrupole couplings of various elements lay typically 10% from the measured ones, and within 25% four times in five, though small ones can be far off."}, "notes": ["The gradients are for atoms at rest. Vzz is the tensor's principal value of largest size. A coupling is the size of eQVzz/h, for the isotope's tabulated quadrupole moment Q (Stone, IAEA, INDC(NDS)-0833, 2021). A site's number counts its element's sites in the structure's order.", "Spin–orbit coupling is left out, which can move the gradients at and beside In and Sn. In our tests it moved some heavy elements' by next to nothing, and Bi's in Bi₂Se₃ by over half.", "The remaining notes are on the crystal's structure and ground state.", "r²SCAN puts grey tin, the reference for Sn, about 0.1 eV per atom too far below white tin, the metal (against the real difference in Mehl et al., arXiv:2010.07168). So a metal's formation energy can be about 0.1 eV too high for each Sn atom, as our fit to measured intermetallics also finds, with a wide scatter. That changes its energy above the hull only where elemental Sn is a competing phase."], "caution": "Some of these results are doubtful; see the notes after them.", "values": {"sites": {"In": {"Vzz_1e21_V_per_m2": 5.31, "asymmetry": 0.0, "isotope": "115In", "quadrupole_coupling_size_MHz": 99.1, "highest_NQR_line_MHz": 16.5}, "Ga1": {"Vzz_1e21_V_per_m2": 3.76, "asymmetry": 0.0, "Vzz_axis": "along c", "isotope": "69Ga", "quadrupole_coupling_size_MHz": 15.6, "highest_NQR_line_MHz": 7.78}, "Ga2": {"Vzz_1e21_V_per_m2": 2.05, "asymmetry": 0.98, "isotope": "69Ga", "quadrupole_coupling_size_MHz": 8.49, "highest_NQR_line_MHz": 4.88}, "Sn": {"Vzz_1e21_V_per_m2": null}}}, "structure": {"cell": {"a": 4.048, "c": 9.131}, "sites": [["In", "1a", 0, 0, 0], ["Ga", "1c", 0.5, 0.5, 0], ["Ga", "4i", 0, 0.5, 0.2631], ["Sn", "1d", 0.5, 0.5, 0.5]], "relaxed_in": "r²SCAN", "starting_structure": "a calculated one from the Alexandria database"}, "ground_state": {"method": "r²SCAN", "program": "dft", "energy_above_hull_meV_per_atom": 169, "magnetic_order": "none"}, "notes_on_the_results": {"notes": ["In 10²¹ V/m², Vzz comes out as +0.21 (asymmetry 0.00) at Sn. That isn't given as a value, since it changes much with the k-points.", "At Ga2, a coarser mesh of k-points changes the gradient by 5%.", "By Löwdin's projections, Ga1's p orbital along the axis of Vzz holds 0.55 electrons, and the two across it 0.64 each on average; Ga2's p orbital along the axis of Vzz holds 0.59 electrons, and the two across it 0.61 each on average. These counts move charge from anions to cations, so they compare only between sites with like neighbours, and to about 0.03 electron. In our tests an imbalance of under 0.2 electron followed the gradient poorly.", "At In, a coarser mesh of k-points may change the gradient by up to a quarter, or by 0.04 × 10²¹ V/m² where it is small.", "Where the asymmetry is near 1, Vzz's sign and axis say little."]}, "run_times": {"this_property": ["r²SCAN single point with electric field gradients (7 atoms, 2,700 k-points): 9 s on 16 vCPUs (AMD EPYC).", "r²SCAN single point with electric field gradients (7 atoms, 1,210 k-points): 16 s on 4 vCPUs (AMD EPYC).", "r²SCAN single point (7 atoms, 576 k-points): 25 s on 4 vCPUs (Intel Xeon).", "Together these used 5.1 vCPU-minutes."]}}